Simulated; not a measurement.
{"formula": "MgPd2Zn", "space_group": "P4/mmm", "property": "electric field gradients and quadrupole couplings", "method": {"name": "r²SCAN", "program": "our DFT code", "known_error": "In our tests on 74 crystals, 83 quadrupole couplings of various elements lay typically 10% from the measured ones, and within 25% four times in five, though small ones can be far off."}, "notes": ["The gradients are for atoms at rest. Vzz is the tensor's principal value of largest size. A coupling is the size of eQVzz/h, for the isotope's tabulated quadrupole moment Q (Stone, IAEA, INDC(NDS)-0833, 2021).", "The gradient at Pd is what is left of large parts that cancel. In our repeats of gradients over 0.3 × 10²¹ V/m² that passed our other checks, our DFT code's and VASP's sizes differed by over a quarter at 3 of 36 sites of Pd and 12 of 55 of Pt."], "caution": "Some of these results are doubtful; see the notes after them.", "structure": {"cell": {"a": 4.14, "c": 3.418}, "sites": [["Mg", "1a", 0, 0, 0], ["Pd", "2e", 0, 0.5, 0.5], ["Zn", "1c", 0.5, 0.5, 0]], "relaxed_in": "r²SCAN", "starting_structure": "a calculated one from the Open Quantum Materials Database"}, "values": {"sites": {"Mg": {"Vzz_1e21_V_per_m2": -0.68, "asymmetry": 0.0, "isotope": "25Mg", "quadrupole_coupling_size_MHz": 3.25, "highest_NQR_line_MHz": 0.975}, "Pd": {"Vzz_1e21_V_per_m2": 5.11, "asymmetry": 0.8, "isotope": "105Pd", "quadrupole_coupling_size_MHz": 81.5, "highest_NQR_line_MHz": 22.3}, "Zn": {"Vzz_1e21_V_per_m2": -1.34, "asymmetry": 0.0, "Vzz_axis": "along c", "isotope": "67Zn", "quadrupole_coupling_size_MHz": 3.96, "highest_NQR_line_MHz": 1.19}}}, "ground_state": {"method": "r²SCAN", "program": "our DFT code", "energy_above_hull_meV_per_atom": 0, "magnetic_order": "none"}, "notes_on_the_results": {"notes": ["At Mg and Pd, a coarser mesh of k-points may change the gradient by up to a quarter, or by 0.04 × 10²¹ V/m² where it is small.", "Where the asymmetry is near 1, Vzz's sign and axis say little.", "The remaining notes are on the crystal's structure and ground state.", "The crystal's relaxation began in space group Cmmm with 4 atoms in the primitive cell, and ended within 0.03 Å of the higher symmetry of space group P4/mmm."]}, "run_times": {"this_property": ["Our DFT code, r²SCAN single point with electric field gradients (4 atoms, 16,606 k-points): 9 s on 16 vCPUs (AMD EPYC).", "Our DFT code, r²SCAN single point with electric field gradients (4 atoms, 6,400 k-points): 29 s on 4 vCPUs (Intel Xeon).", "Together these used 4.3 vCPU-minutes."]}}